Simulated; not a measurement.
{"formula": "C20H26MnN4O12S2", "space_group": "P-1", "property": "magnetocrystalline anisotropy and orbital moments", "method": {"name": "r²SCAN with spin–orbit coupling, in the projected form, by second variation", "program": "dft", "known_error": "On insulators with first-row d³ or high-spin d⁵ ions in our tests, it missed the measured anisotropy by up to 0.35 meV per magnetic atom. On eight of those in the DFT code, second variation missed by up to 0.13 meV, which was half of that crystal's measured value, and gave the wrong sign for one with a tiny anisotropy. r²SCAN has no unique form for spins that can tilt. On 60 random magnets with small cells, in the DFT code but with older PAW data and coarser k-meshes, the spin–orbit part in its multicollinear form, which we trust less, differed from the projected form's by a median of 21%, and had the other sign for 6. In the projected form, second variation came within 10% of self-consistent runs for 56 of the 58 of those that had both."}, "notes": ["These values belong to the calculated collinear order, which may well not be the real one, and another order would have others.", "The anisotropy is for 0 K, and includes the dipolar energy.", "The remaining notes are on the crystal's structure and ground state.", "Without a U, the gap in r²SCAN+rVV10 of a compound with moments on an open d shell can be several times too narrow.", "r²SCAN+rVV10 can choose the wrong magnetic order, or give one to a crystal that really has none."], "caution": "Some of these results are doubtful; see the notes after them.", "values": {"anisotropy_constant_MJ_per_m3": 0.0024, "anisotropy_energy_meV_per_magnetic_atom": 0.0089, "easy_axis": "[0.79 1 0.92]", "hard_axis": "[−0.45 1 −0.84]", "direction_is_clear_of_the_known_error": false, "spin_magnetisation_T": 0.1}, "structure": {"cell": {"a": 6.768, "b": 9.286, "c": 9.921, "alpha": 74.83, "beta": 89.73, "gamma": 76.76}, "sites": [["N", "2i", 0.0319, 0.8006, 0.199], ["N", "2i", 0.4138, 0.3769, 0.8531], ["H", "2i", 0.0147, 0.0572, 0.6683], ["H", "2i", 0.0389, 0.2547, 0.4584], ["H", "2i", 0.072, 0.4206, 0.2907], ["H", "2i", 0.0835, 0.6355, 0.0897], ["H", "2i", 0.1004, 0.8387, 0.819], ["H", "2i", 0.2383, 0.0178, 0.4441], ["H", "2i", 0.3086, 0.8829, 0.8403], ["H", "2i", 0.3475, 0.603, 0.8606], ["H", "2i", 0.3709, 0.963, 0.5859], ["H", "2i", 0.3776, 0.3427, 0.9595], ["H", "2i", 0.4031, 0.7015, 0.6099], ["H", "2i", 0.4538, 0.7714, 0.4133], ["H", "2i", 0.4789, 0.1533, 0.8376], ["Mn", "1a", 0, 0, 0], ["C", "2i", 0.0004, 0.8265, 0.3251], ["C", "2i", 0.0081, 0.562, 0.4374], ["C", "2i", 0.0131, 0.287, 0.5554], ["C", "2i", 0.0474, 0.5343, 0.3065], ["C", "2i", 0.0562, 0.6553, 0.1919], ["C", "2i", 0.3922, 0.5271, 0.7939], ["C", "2i", 0.4258, 0.579, 0.6547], ["C", "2i", 0.4668, 0.272, 0.7811], ["C", "2i", 0.4821, 0.4735, 0.5751], ["C", "2i", 0.5019, 0.3173, 0.641], ["O", "2i", 0.1295, 0.1538, 0.2739], ["O", "2i", 0.194, 0.8479, 0.8901], ["O", "2i", 0.2439, 0.0869, 0.0601], ["O", "2i", 0.2798, 0.9337, 0.5283], ["O", "2i", 0.3024, 0.3166, 0.109], ["O", "2i", 0.4892, 0.0644, 0.2443], ["S", "2i", 0.2912, 0.1556, 0.1725]], "relaxed_in": "r²SCAN+rVV10", "starting_structure": "a measured one from the Crystallography Open Database"}, "ground_state": {"method": "r²SCAN+rVV10", "program": "dft", "energy_above_hull_meV_per_atom": 169, "magnetic_order": "ferromagnetic", "kind_of_order_is_decided_in_this_method": false}, "notes_on_the_results": {"notes": ["Spin–orbit coupling is added to the collinear state by second variation. In r²SCAN the spin moments within atomic spheres are Mn 4.23 μB. Without spin–orbit coupling, and on a rough k-mesh, the gap is about 0.8 eV.", "The easiest direction comes out as [0.79 1 0.92]. Spins along [1 −0.16 −0.27] cost 0.0089 meV per magnetic atom more, and along [−0.45 1 −0.84], the hardest, 0.0244. The barrier between the first two is K = 0.0024 MJ/m³. K is less than semilocal functionals usually miss by in an insulator, so which direction is easier isn't settled.", "In meV per magnetic atom, the energy along [1 −0.16 −0.27] less that along [0.79 1 0.92] is made of +0.0105 from spin–orbit coupling in second variation and −0.0016 from the dipolar fields between the atoms (without a sample's shape). Half the change in each element's spin–orbit energy is N −0.0023, H +0.0000, Mn +0.0119, C −0.0002, O −0.0006, S +0.0021. That splits what two elements cause together equally between them, and would add up to the first part if second order were exact.", "Orbital moments projected on orthogonalised (Löwdin) atomic orbitals are all under 0.002 μB.", "The anisotropy field 2|K|/M would be 0.062 T and the hardness 0.56, but no field, magnetic hardness or energy product is given as a value, since K's sign isn't settled.", "The dipolar part is summed over the spin density of the run without spin–orbit coupling. It leaves out each atom's field on itself, taking an atom to be all the points that lie nearest to it. With touching spheres as the atoms, it would be −0.0065 meV per magnetic atom, in place of −0.0016.", "In its projected form, r²SCAN sees the spin density only along the direction that is being tested, so a tilt of the spins away from that direction has no exchange field.", "The finest k-mesh has 288 points, with a smearing of 0.05 eV. The directions are compared by their free energies at that smearing. The PAW data and the cutoff, of 594 eV, are the defaults of the DFT code.", "The remaining notes are on the crystal's structure and ground state.", "The magnetic order is undecided, since the lowest states are too close to rank with confidence."]}, "run_times": {"this_property": ["r²SCAN single point (65 atoms, 36 k-points, spin-polarised): 38 s on 8 vCPUs (Intel Xeon).", "NumPy and SciPy, dipolar sum over the spin density: 63 s on 8 vCPUs (Intel Xeon).", "r²SCAN single point with force-theorem magnetic anisotropy, continued from the converged state (65 atoms, 36 k-points, 288-point k-mesh for the non-self-consistent bands, spin-polarised): 7.9 min on 8 vCPUs (Intel Xeon).", "Together these used 77 vCPU-minutes."]}}